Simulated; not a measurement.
{"formula": "LaPd2Al4", "space_group": "Pnma", "property": "electric field gradients and quadrupole couplings", "method": {"name": "r²SCAN", "program": "our DFT code", "known_error": "In our tests on 74 crystals, 83 quadrupole couplings of various elements lay typically 10% from the measured ones, and within 25% four times in five, though small ones can be far off."}, "notes": ["The gradients are for atoms at rest. Vzz is the tensor's principal value of largest size. A coupling is the size of eQVzz/h, for the isotope's tabulated quadrupole moment Q (Stone, IAEA, INDC(NDS)-0833, 2021). A site's number counts its element's sites in the structure's order."], "caution": "Some of these results are doubtful; see the notes after them.", "structure": {"cell": {"a": 17.357, "b": 4.239, "c": 7.16}, "sites": [["La", "4c", 0.1166, 0.25, 0.0144], ["Pd", "4c", 0.2362, 0.25, 0.5466], ["Pd", "4c", 0.4635, 0.25, 0.8392], ["Al", "4c", 0.0965, 0.25, 0.5016], ["Al", "4c", 0.2977, 0.25, 0.231], ["Al", "4c", 0.311, 0.25, 0.8498], ["Al", "4c", 0.4585, 0.25, 0.2155]], "relaxed_in": "r²SCAN", "starting_structure": "a calculated one from the Alexandria database"}, "values": {"sites": {"La": {"Vzz_1e21_V_per_m2": 4.25, "asymmetry": 0.62, "isotope": "139La", "quadrupole_coupling_size_MHz": 21.2, "highest_NQR_line_MHz": 4.36}, "Pd1": {"Vzz_1e21_V_per_m2": 2.66, "asymmetry": 0.92, "isotope": "105Pd", "quadrupole_coupling_size_MHz": 42.5, "highest_NQR_line_MHz": 11.4}, "Pd2": {"Vzz_1e21_V_per_m2": -4.87, "asymmetry": 0.39, "isotope": "105Pd", "quadrupole_coupling_size_MHz": 77.7, "highest_NQR_line_MHz": 22.6}, "Al1": {"Vzz_1e21_V_per_m2": -1.72, "asymmetry": 0.43, "Vzz_axis": "along a (towards a neighbouring Pd)", "isotope": "27Al", "quadrupole_coupling_size_MHz": 6.08, "highest_NQR_line_MHz": 1.77}, "Al2": {"Vzz_1e21_V_per_m2": 1.46, "asymmetry": 0.99, "isotope": "27Al", "quadrupole_coupling_size_MHz": 5.16, "highest_NQR_line_MHz": 1.37}, "Al3": {"Vzz_1e21_V_per_m2": -0.68, "asymmetry": 0.75, "Vzz_axis": "at 54° to its shortest bond (to Pd)", "isotope": "27Al", "quadrupole_coupling_size_MHz": 2.41, "highest_NQR_line_MHz": 0.664}, "Al4": {"Vzz_1e21_V_per_m2": 1.75, "asymmetry": 0.37, "Vzz_axis": "at 80° to its shortest bond (to Pd)", "isotope": "27Al", "quadrupole_coupling_size_MHz": 6.21, "highest_NQR_line_MHz": 1.82}}}, "ground_state": {"method": "r²SCAN", "program": "our DFT code", "energy_above_hull_meV_per_atom": 2, "magnetic_order": "none"}, "notes_on_the_results": {"notes": ["At Al3, a coarser mesh of k-points changes the gradient by 10%.", "By Löwdin's projections, Al1's p orbital along the axis of Vzz holds 0.78 electrons, and the two across it 0.72 each on average; Al2's p orbital along the axis of Vzz holds 0.68 electrons, and the two across it 0.76 each on average; Al4's p orbital along the axis of Vzz holds 0.71 electrons, and the two across it 0.76 each on average. These counts move charge from anions to cations, so they compare only between sites with like neighbours, and to about 0.03 electron. In our tests an imbalance of under 0.2 electron followed the gradient poorly.", "The gradient at Pd1 and Pd2 is what is left of large parts that cancel. In our repeats of gradients over 0.3 × 10²¹ V/m² that passed our other checks, our DFT code's and VASP's sizes differed by over a quarter at 3 of 36 sites of Pd and 12 of 55 of Pt.", "At La, Pd1 and Pd2, a coarser mesh of k-points may change the gradient by up to a quarter, or by 0.04 × 10²¹ V/m² where it is small.", "Where the asymmetry is near 1, Vzz's sign and axis say little."]}, "run_times": {"this_property": ["Our DFT code, r²SCAN single point with electric field gradients, 2 runs (28 atoms): 15 s (100 k-points) and 28 s (192 k-points) on 16 vCPUs (AMD EPYC).", "Our DFT code, r²SCAN single point (28 atoms, 160 k-points): 31 s on 16 vCPUs (AMD EPYC).", "Together these used 20 vCPU-minutes."]}}